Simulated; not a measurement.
{"formula": "MoMnB2", "space_group": "Amm2", "property": "plasma frequency and Fermi velocity", "method": {"name": "r²SCAN", "program": "The DFT code and BoltzTraP2 26.3.1", "known_error": "In our tests on 28 metals, its plasma frequencies missed the measured ones by 13% in the median and were mostly too high, most of all in the magnets Fe and FeSn, at 1.7 and 2.6 times the measured."}, "notes": ["BoltzTraP2 interpolated the bands from 1050 irreducible k-points. The sums over the Fermi surface are at 300 K, without spin–orbit coupling. The plasma frequency is Drude's, unscreened. All electrons are taken to have one mean free path λ, which isn't calculated. Correlations that make electrons heavier are left out.", "These are the figures of the magnetic order that is given, and can change much with that order.", "The remaining notes are on the crystal's structure and ground state.", "r²SCAN can give a metal moments that are too large, or that the real one lacks, and can choose the wrong order."], "values": {"plasma_frequency_eV": 2.27, "rms_fermi_velocity_1e5_m_per_s": 2.94, "resistivity_times_mean_free_path_1e-16_ohm_m2": 30.9, "lowest_plasma_frequency_eV": 2.18, "highest_plasma_frequency_eV": 2.38, "resistivity_times_mean_free_path_along_best_axis_1e-16_ohm_m2": 27.8, "resistivity_times_mean_free_path_along_worst_axis_1e-16_ohm_m2": 33.2}, "structure": {"cell": {"a": 3.019, "b": 3.123, "c": 8.115}, "sites": [["Mo", "2a", 0, 0, 0], ["Mn", "2b", 0.5, 0, 0.2873], ["B", "2a", 0, 0, 0.7113], ["B", "2b", 0.5, 0, 0.5855]], "relaxed_in": "r²SCAN", "starting_structure": "a calculated one, made by putting other elements into a structure from the Materials Project or the Crystallography Open Database and relaxing it with the learned potential PET-OMat"}, "ground_state": {"method": "r²SCAN", "program": "dft", "energy_above_hull_meV_per_atom": 8, "magnetic_order": "antiferromagnetic"}, "notes_on_the_results": {"notes": ["The plasma frequency is 2.38 eV along c, 2.25 along b and 2.18 along a, with a root mean square of 2.27. On their own k-mesh, these sums have 0.22 states per eV and atom at the Fermi level.", "The resistivity times λ is 27.8 × 10⁻¹⁶ Ω m² along c, 32.1 along b and 33.2 along a, with a harmonic mean of 30.9."]}, "run_times": {"this_property": ["r²SCAN single point with band energies, 5 runs (8 atoms, 1,152 k-points, spin-polarised): from 17 s (bands at 172 k-points) to 28 s (bands at 1,050 k-points) on 16 vCPUs (AMD EPYC), summing to 1.9 min.", "BoltzTraP2, band interpolation and Boltzmann transport, 3 runs (8 atoms, 8 bands): from 6 s (172 irreducible k-points) to 8 s (1,050 irreducible k-points) on 4 vCPUs (AMD EPYC), summing to 20 s.", "Together these used 31 vCPU-minutes."]}}